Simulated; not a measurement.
{"formula": "GaAlN2", "space_group": "Pmc2_1", "property": "large polarons", "method": {"name": "r²SCAN, by Fröhlich's model and Feynman's solution of it, from the band masses, the Born charges and the vibrations at Γ", "program": "dft", "known_error": "In our tests on six simple semiconductors and halides, the electrons' coupling lay within 20% of the value that follows from measurements in five (listed by Devreese, arXiv:cond-mat/0004497) and was half of it in CuCl (whose measured phonon we took from memory), and holes, edges of d or f bands and compounds of Pb, Bi or Po weren't tested."}, "notes": ["Masses are in electron masses, at the polar phonons' energy from each band edge, and α is the Fröhlich coupling. The model leaves out short-range forces, which can trap a carrier whatever its α.", "The remaining notes are on the crystal's structure and ground state.", "The gap in r²SCAN is typically 20 to 30% too narrow, by our tests."], "structure": {"cell": {"a": 3.145, "b": 5.438, "c": 5.093}, "sites": [["Ga", "2a", 0, 0.1683, 0], ["Al", "2b", 0.5, 0.3342, 0.4995], ["N", "2a", 0, 0.1734, 0.385], ["N", "2b", 0.5, 0.3404, 0.8712]], "relaxed_in": "r²SCAN", "starting_structure": "an ordered model of a disordered alloy, made by putting other elements into a structure from the Materials Project or the Crystallography Open Database and relaxing it with the learned potential PET-OMat"}, "values": {"electron_frohlich_coupling": 0.591, "electron_polaron_binding_meV": 60, "electron_polaron_mass_m_e": 0.29, "hole_frohlich_coupling": 1.6, "hole_polaron_binding_meV": 164, "hole_polaron_mass_m_e": 2.6, "mean_longitudinal_polar_phonon_meV": 100}, "ground_state": {"method": "r²SCAN", "program": "dft", "energy_above_hull_meV_per_atom": 3, "magnetic_order": "none"}, "notes_on_the_results": {"notes": ["ε∞ is 4.76 and ε₀ is 8.96, and 1/ε∞ − 1/ε₀, as a mean over directions, is 0.0986. The longitudinal polar modes that screen most lie at about 104 meV.", "Electrons, at Γ: the conductivity mass is 0.26, and α uses ⟨√m⟩² = 0.26. Summed over the polar modes, α is 0.59, and with a mean phonon of 100 meV the length √(ħ/2mω) is 12.1 Å. The polaron is bound by 59.5 meV, and its mass is 0.29.", "Holes, at Γ: the conductivity mass is 1.9, and α uses ⟨√m⟩² = 1.9, over 2 bands. Summed over the polar modes, α is 1.60, and with a mean phonon of 100 meV the length √(ħ/2mω) is 4.4 Å. That is only a few atomic spacings, so the model's values are rough. The polaron is bound by 164 meV, and its mass is 2.6. The bands' mixing, which is left out, would make the polaron heavier. By direction and band, the masses run from about 0.98 to 3.2 or more, so one mass stands for them only roughly."]}, "run_times": {"this_property": ["r²SCAN DFPT Γ-point phonons, permittivity and Born charges with their ground state (8 atoms, 108 k-points, 108-point k-mesh for the density and further k-points of its own for the field's response): 10 s on 16 vCPUs (AMD EPYC).", "r²SCAN single point with band energies (8 atoms, 108 k-points, bands at 56 k-points): 8 s on 4 vCPUs (AMD EPYC).", "Together these used 3.2 vCPU-minutes."]}}